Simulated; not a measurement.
{"formula": "LaZr4Zn5", "space_group": "P4/mmm", "property": "optical response and colour of a metal", "method": {"name": "r²SCAN", "program": "dft", "known_error": "In our tests on 21 metals, its reflectance near 633 nm missed the measured one by 4 percentage points in the median, but by 19 to 28 in copper, TiN and AuAl₂, and in an earlier test by 38 in VN."}, "notes": ["The spectrum is that of independent particles, without local fields or spin–orbit coupling. The free electrons' damping isn't calculated, but taken as 0.1 eV. The transitions between bands are smeared by 0.1 eV, and their lifetimes, which would smooth peaks and dips, are left out.", "A reflectance is a flat surface's at normal incidence, and the colour is that of its mirror reflection in daylight. They and ε are means over polarisations. The film is free-standing and has that mean ε, and the sunlight is AM1.5G. The sphere is far smaller than the wavelength, and a value for a range is a mean over photon energy.", "These are the figures of the magnetic order that is given, and can change much with that order. The plasma energy and colour can be far off if the moments are false. r²SCAN misplaces the f levels of La, so the transitions from or to them are unreliable.", "The lowest plasmon is taken as the first energy at which ε₁ rises through zero with an ε₂ under 2, or under 5 if that zero is sharp. The strongest peak of energy loss can lie far higher. Over 8 eV ε₁ often grazes zero, so the plasmon can be many eV wide, and another zero could have counted. Its energy hasn't been tested against measurement."], "caution": "The crystal's structure or ground state is in some doubt; see the notes after the results.", "values": {"unscreened_plasma_energy_of_free_electrons_eV": 2.37, "least_unscreened_plasma_energy_over_polarisations_eV": 1.51, "polarisation_of_plasmon_and_onset": "across c", "lowest_plasmon_eV": 13.94, "interband_onset_eV": null, "reflectance_percent": {"450 nm": 56, "550 nm": 58, "633 nm": 54, "650 nm": 54}, "permittivity_at_633_nm": {"ε1": 4.7, "ε2": 24}, "interband_ε2": {"0.5 eV": 56, "0.75 eV": 37, "1 eV": 31, "1.25 eV": 28, "1.5 eV": 26, "2 eV": 24, "3 eV": 14, "5 eV": 6.1}, "colour_CIELAB": {"L*": 80, "a*": -2, "b*": 0, "C*": 2}, "sunlight_absorbed_by_an_opaque_piece_percent": 43, "daylight_through_a_10_nm_film_percent": 18, "width_of_hyperbolic_range_eV": 0.0, "absorption_of_a_small_sphere_in_water_um2_per_um3": {"400 to 700 nm": 13, "700 to 1350 nm": 4.7}, "mean_interband_ε2_from_800_to_2500_nm": 33}, "structure": {"cell": {"a": 3.379, "c": 17.258}, "sites": [["La", "1a", 0, 0, 0], ["Zr", "2g", 0, 0, 0.2154], ["Zr", "2g", 0, 0, 0.4053], ["Zn", "1d", 0.5, 0.5, 0.5], ["Zn", "2h", 0.5, 0.5, 0.1278], ["Zn", "2h", 0.5, 0.5, 0.3109]], "relaxed_in": "r²SCAN", "starting_structure": "a calculated one from the Alexandria database"}, "ground_state": {"method": "r²SCAN", "program": "dft", "energy_above_hull_meV_per_atom": 28, "magnetic_order": "ferromagnetic", "kind_of_order_is_decided_in_this_method": false}, "notes_on_the_results": {"notes": ["The free electrons' plasma energy is 2.37 eV (2.7 across c and 1.5 along c). The plasmon is given for light polarised across c, where the crystal conducts best. That polarisation's ε₁ first rises through zero at 0.67 eV, but with an ε₂ of 36 that is too damped to count as a plasmon. The lowest zero that is sharp, or has little loss, is the plasmon at 13.94 eV.", "Up to 8 eV, the mean ε₂ of the transitions between bands has a local peak of 8.4 at 7.4 eV. For light polarised across c, the ε₂ of the transitions between bands is already over 1 at 0.3 eV, the lowest energy that is looked at, so no onset is given. A clear window, in which it stays under 1 just above the plasmon, is looked for only where the plasmon lies under 5 eV.", "At 633 nm, depending on the polarisation, it reflects 57% across c and 49% along c, a contrast of 7 points by the unrounded values.", "The absorption of a small sphere of it in water has no strong, clear peak between 0.5 and 5 eV, but rises to 70 μm² per μm³ by 5 eV. The sphere's plasmon needs ε₁ near −3.5 and a small ε₂.", "From 0.3 eV, the lowest energy that is looked at, to 0.66 eV, ε₁ is negative for one polarisation and positive for another, and that is the widest of several such stretches. But to count as hyperbolic it has to be larger in size than ε₂ in both, and no such range is 0.05 eV wide. Within that stretch it comes nearest at 0.30 eV, where ε is −35 + 107i across c and 35 + 98i along c.", "The remaining notes are on the crystal's structure and ground state.", "The magnetic order is undecided, since the lowest states are too close to rank with confidence. DFT often gives a metal weak moments that the real one lacks, so this one's may not be real."]}, "run_times": {"this_property": ["r²SCAN single point with independent-particle optics (10 atoms, 484 k-points, 242-point k-mesh for the optics, 150 bands, k·p interpolation between the k-points, spin-polarised): 62 s on 16 vCPUs (AMD EPYC)."]}}